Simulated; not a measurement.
{"formula": "CeCuGe", "space_group": "P6_3/mmc", "property": "electric field gradients and quadrupole couplings", "method": {"name": "r²SCAN", "program": "dft", "known_error": "In our tests on 74 crystals, none a known magnet or with a U, 83 quadrupole couplings lay typically 10% from the measured ones, but small ones can be far off, and in four salts with nearly degenerate d orbitals Fe's Mössbauer splittings were mostly 1.6 to 3 times too large."}, "notes": ["The gradients are for atoms at rest. Vzz is the tensor's principal value of largest size. A coupling is the size of eQVzz/h, for the isotope's tabulated quadrupole moment Q (Stone, IAEA, INDC(NDS)-0833, 2021).", "Spin–orbit coupling is left out, which can move the gradients at and beside Ce. In our tests it moved some heavy elements' by next to nothing, and Bi's in Bi₂Se₃ by over half.", "The gradients are those of the magnetic state, whose order, uneven filling of the orbitals or slight distortion can give a site a gradient or an asymmetry that the structure's symmetry forbids. Where it makes a site's atoms differ, the largest is given. An NQR line leaves out the hyperfine field of that order, which would split it.", "The remaining notes are on the crystal's structure and ground state.", "r²SCAN leaves the 4f electron of trivalent Ce at the Fermi level, which can make an insulator a metal. A partly filled 4f shell has several states in r²SCAN, and a calculation can end in one that is up to 0.1 eV per atom above the lowest.", "r²SCAN can give a metal moments that are too large, or that the real one lacks, and can choose the wrong order."], "caution": "Some of these results are doubtful; see the notes after them.", "structure": {"cell": {"a": 4.264, "c": 8.068}, "sites": [["Ce", "2a", 0, 0, 0], ["Cu", "2c", "1/3", "2/3", 0.25], ["Ge", "2d", "1/3", "2/3", 0.75]], "relaxed_in": "r²SCAN", "starting_structure": "a measured one from the Crystallography Open Database"}, "values": {"sites": {"Ce": {"Vzz_1e21_V_per_m2": null}, "Cu": {"Vzz_1e21_V_per_m2": 8.02, "asymmetry": 0.0, "Vzz_axis": "along c", "isotope": "63Cu", "quadrupole_coupling_size_MHz": 42.7, "highest_NQR_line_MHz": 21.3}, "Ge": {"Vzz_1e21_V_per_m2": -2.23, "asymmetry": 0.0, "isotope": "73Ge", "quadrupole_coupling_size_MHz": 10.5, "highest_NQR_line_MHz": 1.76}}}, "ground_state": {"method": "r²SCAN", "program": "dft", "energy_above_hull_meV_per_atom": 0, "magnetic_order": "ferromagnetic", "kind_of_order_is_decided_in_this_method": false}, "notes_on_the_results": {"notes": ["In 10²¹ V/m², Vzz comes out as −1.97 (asymmetry 0.00) at Ce. That isn't given as a value, since the f shell may be partly filled, and this calculation can't be relied on for which of its orbitals are filled.", "By Löwdin's projections, Cu's d orbitals hold 9.69 electrons, and dxy + dx²−y² − (dxz + dyz)/2 − dz² is −0.04, with z along the axis of Vzz. These counts move charge from anions to cations, so they compare only between sites with like neighbours, and to about 0.03 electron. A positive imbalance makes Vzz more positive, but uneven p orbitals, which aren't counted, often outweigh it.", "At Ge, a coarser mesh of k-points may change the gradient by up to a quarter, or by 0.04 × 10²¹ V/m² where it is small.", "The remaining notes are on the crystal's structure and ground state.", "Learned potentials relaxed some other structures of this formula and put them higher, and DFT didn't calculate them, so one may still be lower.", "The magnetic order is undecided, since the lowest states are too close to rank with confidence."]}, "run_times": {"this_property": ["r²SCAN single point with electric field gradients, 2 runs (6 atoms, spin-polarised): 64 s (1,800 k-points) and 2.0 min (3,610 k-points) on 16 vCPUs (AMD EPYC).", "r²SCAN single point (6 atoms, 864 k-points, spin-polarised): 2.9 min on 4 vCPUs (AMD EPYC).", "Together these used 60 vCPU-minutes."]}}